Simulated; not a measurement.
{"formula": "Cu2ZnSiS4", "space_group": "I-42m", "property": "point defect", "of": {"defect": "N on S's site"}, "method": {"name": "HSE06 supercell at one k-point, with the atoms held where r²SCAN left them after a search in PBEsol, and corrected for its size", "program": "VASP 6.6.1, with our DFT code for the band gap and the permittivities, and pydefect 0.10.1 for the correction"}, "notes": ["Charges from +1 to −1 were calculated, in a supercell of 48 atoms whose images lie 9.8 Å apart. There, at one mean-value k-point, away from Γ, VASP relaxed nine defect structures with PBEsol, and then, with r²SCAN, the best at each charge that the defect held. A relaxation stops, often at its first step in the second functional, once it is predicted to gain under 4 meV more in the first or 8 meV in the second, and that gain is counted. One that runs out of steps may have up to 50 meV left. The size correction (after Kumagai and Oba) uses a static permittivity of 8.4 to 9.4 by axis.", "Only the nearest neighbours are listed, so longer bonds may be left out.", "The remaining notes are on the crystal's structure and ground state.", "r²SCAN puts Cu's and Ag's filled d levels too high, so such a compound's gap is typically 0.6 to 1.1 eV too narrow, and can close."], "caution": "Some of these results are doubtful; see the notes after them.", "values": {"host_band_gap_eV": 2.54, "stable_charges": [0, -1], "transition_levels": [{"charges": "0/-1", "above_valence_band_eV": 0.61, "below_conduction_band_eV": 1.94}]}, "structure": {"cell": {"a": 5.225, "c": 10.486}, "sites": [["Cu", "4d", 0, 0.5, 0.25], ["Zn", "2a", 0, 0, 0], ["Si", "2b", 0, 0, 0.5], ["S", "8i", 0.2333, 0.2333, 0.3772]], "relaxed_in": "r²SCAN", "starting_structure": "a calculated one from the Alexandria database"}, "ground_state": {"method": "r²SCAN", "program": "our DFT code", "energy_above_hull_meV_per_atom": 0, "magnetic_order": "none"}, "notes_on_the_results": {"notes": ["VASP then ran HSE06 on three of the defect's structures and on the perfect cell, with the atoms held. Those are the states that were stable in r²SCAN or might become so, and the hybrid hasn't tested any other charge. The valence-band top is the perfect cell's highest level, moved by r²SCAN's step from its k-point to the true top, and the gap of 2.5 eV is HSE06's by our DFT code.", "As the Fermi level rises through the gap, the defect's charge goes from 0 to −1. (0/−1) lies 0.61 eV above the valence-band top and 1.94 eV below the conduction-band bottom. No positive state was found to be stable in the gap.", "Counting from the valence-band top, the study from r²SCAN's energies, in the same gap, has (0/−1) at 0.91 eV.", "At a charge of −1, it has 1 Si at 1.69 Å, 1 Zn at 1.98 Å and 2 Cu at 2.00 Å, where S had 1 Si at 2.15 Å, 2 Cu at 2.28 Å and 1 Zn at 2.35 Å. At a charge of 0, with one unpaired electron and 77% of the atoms' spin on two Cu and one N, it has 1 Si at 1.72 Å, 2 Cu at 1.94 Å and 1 Zn at 2.03 Å, where S had 1 Si at 2.15 Å, 2 Cu at 2.28 Å and 1 Zn at 2.35 Å, and lies 0.3 Å off the site.", "HSE06 often makes so wide a gap too narrow, by a few tenths of an eV or, in the widest, by over 2 eV, so levels may lie further from one edge or both than is given, and one just inside the true gap may be missed.", "Another form of this crystal is 4 meV per atom lower, so this one may be unstable to a distortion that this supercell can't hold."], "on_the_method": {"known_error": "Only two deep acceptors' levels were checked, which were 0.06 and 0.13 eV deeper than measured."}}, "run_times": {"this_property": ["Our DFT code, r²SCAN single point (8 atoms, 75 k-points): 6 s on 4 vCPUs (AMD EPYC).", "Our DFT code, HSE06 single point with band energies (8 atoms, 75 k-points, bands at 3 k-points): 46 s on 16 vCPUs (AMD EPYC).", "Our DFT code, r²SCAN single point with band energies (8 atoms, 147 k-points, bands at 4 k-points): 6 s on 4 vCPUs (AMD EPYC).", "Our DFT code, r²SCAN DFPT Γ-point phonons, permittivity and Born charges with their ground state (8 atoms, 5×5×5 k-mesh, further k-points of its own for the field's response): 24 s on 16 vCPUs (AMD EPYC).", "pydefect, finite-size charge corrections, 14 runs: 2 to 3 s each on 4 vCPUs, summing to 30 s.", "Its runs, timed or not, include those on the perfect crystal, and the semilocal search for the defect's structures."]}}